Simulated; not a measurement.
{"material": "amorphous SiO₂/largely crystalline HfO₂ with an oxide layer of 75% Gd and 25% In", "family": "dipole layers between amorphous silica and largely crystalline hafnia", "design": {"dopant": "Gd", "codopant": "In", "share": 25}, "added_cations_1e14_per_cm2": {"Gd": 5.44, "In": 1.81}, "method": "Learned potentials made this structure. NEP89 quenched the two films, and PET-MAD relaxed them, and then, with every mass set to 25 u, melted the middle of the stack at 5000 K, held it at 3200 K for 4.5 ps, cooled it to 1400 K in 9 ps and then to 100 K, and relaxed it. r²SCAN in VASP at 420 eV (PAW, Γ point, dipole correction) then relaxed it for up to 12 steps, towards 0.12 eV/Å. Atoms tagged 0 stayed where the potentials put them, and those tagged 2 moved as one body. A threshold shift is the vacuum step of a blank, which is the same stack with a layer of HfO₂, less this stack's. The learned potential is poor for open 4f shells, so it melted Y in place of Gd, and only the DFT relaxation tells the two apart. There Gd is trivalent, with its 4f electrons held in the core, so their levels are left out of the gap. Our DFT code has no PAW file of Eu, Gd or Yb with 4f in the core, so VASP calculated these cells. The undoped ones are our DFT code's.", "check_against_measurements": "This method missed its check: for six elements, differences between mean shifts were 0.32 V off, where 0.25 was allowed and predicting no change gives 0.44. That supports a large change's direction, and not its size. The other quantities are unchecked. Measured with Gd alone, in other stacks: about −0.35 V from a cap of unknown dose, though +0.11 V without the gate's silicon overlayer (Caraveo-Frescas et al., Applied Physics Letters, 2012). No measured shift was compared for In.", "limits": "There is no silicon channel, gate metal or fixed charge, and the layer was put at the interface by hand. The potentials have no explicit long-range electrostatics. PET-MAD's energies favour large dipoles more than r²SCAN's do, so it probably exaggerates differences between layers. The slab's free faces can set its gap. The melt's height is fixed by an assumed volume for each oxide, which the added thickness mostly repeats.", "note": "This is one small glass. Its step scatters from glass to glass by 0.6 to 1.2 V, depending on the layer, so only the mean of many is a prediction. A state's shares are of its weight inside VASP's PAW spheres, and another division would give other shares.", "zero_of_the_shifts": "The blank only adds HfO₂ to HfO₂, which should shift nothing, yet its vacuum step lies 0.26 ± 0.05 V from that of the stack with no layer, for an unknown cause. So the zero of these shifts is unsure by about that much, and those from the blank were mostly more negative than the measured ones.", "threshold_shift_of_all_cells_V": {"mean": -0.324, "standard_error": 0.075, "cells": 127, "mean_from_the_stack_with_no_layer": -0.064}, "r2SCAN": {"vacuum_step_hafnia_less_silica_eV": -2.04, "slab_gap_eV": 2.659, "highest_filled_state_shares": {"O": 0.95, "Si": 0.0, "Hf": 0.04, "Gd": 0.0, "In": 0.01}, "lowest_empty_state_shares": {"O": 0.35, "Si": 0.0, "Hf": 0.21, "Gd": 0.01, "In": 0.44}, "threshold_shift_V": 1.064, "largest_force_left_eV_per_angstrom": 0.079, "dopants": {"Gd": {"effective_coordination_number": 5.6, "oxygen_bond_angstrom": 2.312, "share_of_its_oxygens_on_Si": 0.52, "share_of_its_oxygens_on_Hf": 0.48}, "In": {"effective_coordination_number": 4.53, "oxygen_bond_angstrom": 2.18, "share_of_its_oxygens_on_Si": 0.1, "share_of_its_oxygens_on_Hf": 0.9}}, "Si_O_Si_bridges": 42, "oxygens_on_one_Si": 12, "O_O_bonds": 0}, "structure_from_the_learned_potentials": {"cell_angstrom": [10.5, 10.5, 29.0], "elements": "O O O O O O Si O Si Si Si O O O O O Si Si Si O O O O O O Si Si Si O O O Si O O O O Si O O O O Si O O O O Si Si O O Si Si O O Si O O O O O Si Si Si Si O O O Si O O O Si O O Hf O O Hf O Hf O O O Hf O Hf O O O O Hf O Hf Hf Hf Hf O O O O O O Hf O O O Hf O Hf O O O O Hf O O Hf Hf O O O Hf O O Hf O Hf O O O Hf Hf O O O Hf Hf O O O O Hf O O Gd Gd O O Gd O O Gd O O In O O O Gd In O O O Gd", "tags": "10111001101101000101001001100010000101111001000010001111001111100101010121112212222122111221211121121122211112112222121221122112211122122111222111111111111111111111", "positions_angstrom": [[8.068, 2.74, 9.686], [5.072, 6.774, 6.472], [5.235, 6.363, 10.111], [7.847, 4.394, 11.609], [2.44, 7.954, 11.758], [7.881, 7.636, 6.135], [1.552, 8.604, 6.478], [7.637, 7.424, 10.753], [4.111, 5.214, 9.825], [4.148, 9.952, 6.31], [1.116, 10.033, 14.153], [2.896, 5.517, 10.911], [2.979, 3.093, 6.38], [2.427, 2.782, 11.798], [3.766, 5.393, 8.202], [9.77, 1.144, 8.567], [4.413, 2.364, 6.611], [8.399, 8.098, 12.0], [8.202, 1.289, 8.971], [4.509, 3.705, 10.347], [1.189, 4.68, 7.961], [5.832, 3.13, 6.303], [4.124, 9.162, 13.488], [2.469, 7.542, 7.342], [9.342, 5.638, 5.414], [1.692, 6.61, 11.232], [2.974, 8.098, 13.298], [9.357, 4.074, 5.861], [6.7, 7.83, 8.327], [0.802, 9.751, 7.341], [0.985, 6.761, 9.801], [0.252, 5.694, 8.822], [4.373, 0.968, 5.763], [9.897, 6.681, 7.822], [2.63, 5.498, 5.879], [7.374, 5.334, 9.189], [3.447, 0.871, 8.764], [7.324, 1.492, 12.661], [0.788, 9.928, 9.953], [4.91, 2.096, 12.405], [9.921, 8.581, 11.641], [7.42, 2.819, 6.583], [1.883, 1.278, 8.581], [8.101, 1.788, 15.806], [0.444, 3.66, 5.773], [4.423, 2.023, 8.199], [1.805, 4.212, 6.504], [0.62, 0.262, 8.58], [7.547, 9.509, 12.265], [3.784, 10.035, 7.903], [9.432, 7.019, 6.282], [6.34, 7.835, 6.749], [5.151, 6.325, 15.838], [9.837, 4.772, 9.787], [6.738, 6.759, 9.587], [0.887, 5.978, 12.493], [8.34, 2.939, 5.175], [7.462, 1.465, 7.516], [8.555, 7.229, 13.324], [3.794, 0.969, 10.344], [3.854, 2.373, 11.212], [8.298, 4.3, 10.075], [4.717, 5.748, 14.383], [3.541, 6.37, 6.927], [8.438, 3.956, 7.259], [7.56, 0.284, 10.051], [2.795, 9.296, 5.605], [8.005, 0.473, 11.645], [5.598, 9.187, 6.185], [9.603, 0.676, 11.578], [0.24, 7.899, 5.738], [0.203, 9.994, 11.439], [7.736, 3.041, 21.807], [0.159, 6.041, 17.296], [3.08, 6.586, 19.525], [2.979, 5.613, 17.684], [7.735, 10.042, 21.808], [3.897, 1.287, 22.304], [6.938, 9.418, 14.963], [1.232, 6.536, 23.399], [7.779, 1.289, 23.764], [10.264, 6.538, 22.006], [10.263, 3.038, 22.008], [6.653, 3.037, 19.962], [2.526, 4.787, 23.776], [1.232, 3.036, 23.4], [3.748, 8.456, 20.187], [3.825, 1.2, 20.263], [4.984, 3.073, 18.687], [7.779, 4.788, 23.762], [6.486, 3.036, 23.394], [6.478, 8.832, 19.698], [9.149, 4.787, 22.292], [2.928, 2.929, 19.524], [6.863, 6.812, 19.785], [10.123, 2.923, 19.345], [0.086, 1.286, 23.82], [6.448, 4.904, 20.21], [6.444, 0.942, 19.565], [5.34, 1.286, 23.825], [8.962, 8.123, 20.19], [1.624, 8.427, 14.266], [1.232, 10.036, 23.4], [0.085, 4.788, 23.822], [2.486, 6.54, 21.818], [1.258, 7.622, 19.474], [8.435, 3.628, 16.452], [8.01, 3.03, 18.503], [3.309, 1.122, 16.39], [10.262, 10.036, 22.009], [10.073, 9.91, 18.595], [1.294, 4.157, 19.19], [5.01, 10.036, 22.012], [6.486, 6.535, 23.393], [2.527, 1.29, 23.777], [5.339, 8.285, 23.825], [8.255, 10.048, 19.488], [9.149, 1.287, 22.292], [8.077, 6.471, 18.313], [2.484, 3.041, 21.817], [7.737, 6.54, 21.807], [9.968, 6.55, 19.104], [5.068, 6.656, 18.807], [2.527, 8.289, 23.774], [3.898, 8.286, 22.303], [4.247, 0.026, 17.759], [1.401, 4.499, 17.032], [5.339, 4.786, 23.825], [7.778, 8.288, 23.762], [10.109, 10.264, 14.569], [4.9, 10.071, 19.603], [8.61, 9.928, 15.841], [0.085, 8.285, 23.822], [5.01, 3.036, 22.012], [3.415, 6.578, 13.77], [6.486, 10.035, 23.394], [9.15, 8.286, 22.292], [9.484, 4.807, 20.127], [1.258, 1.589, 19.599], [9.096, 8.019, 15.877], [5.011, 6.536, 22.011], [3.897, 4.786, 22.304], [2.484, 10.042, 21.818], [6.438, 3.815, 16.522], [2.284, 4.374, 13.163], [6.346, 1.548, 17.204], [2.71, 2.76, 17.331], [9.079, 1.331, 20.244], [7.23, 7.058, 15.11], [1.317, 10.318, 12.565], [4.969, 1.332, 15.422], [10.334, 6.517, 14.669], [2.068, 0.436, 15.082], [10.273, 3.19, 17.329], [1.112, 9.912, 19.914], [8.633, 5.157, 15.186], [4.23, 4.22, 14.217], [1.185, 4.694, 15.05], [6.459, 3.636, 12.941], [5.046, 4.986, 17.53], [6.075, 5.864, 13.517], [3.609, 4.763, 20.259], [7.651, 10.272, 17.589], [5.641, 0.163, 13.611]]}, "structure_after_r2SCAN": {"cell_angstrom": [10.5, 10.5, 29.0], "elements": "O O O O O O Si O Si Si Si O O O O O Si Si Si O O O O O O Si Si Si O O O Si O O O O Si O O O O Si O O O O Si Si O O Si Si O O Si O O O O O Si Si Si Si O O O Si O O O Si O O Hf O O Hf O Hf O O O Hf O Hf O O O O Hf O Hf Hf Hf Hf O O O O O O Hf O O O Hf O Hf O O O O Hf O O Hf Hf O O O Hf O O Hf O Hf O O O Hf Hf O O O Hf Hf O O O O Hf O O Gd Gd O O Gd O O Gd O O In O O O Gd In O O O Gd", "tags": "10111001101101000101001001100010000101111001000010001111001111100101010121112212222122111221211121121122211112112222121221122112211122122111222111111111111111111111", "positions_angstrom": [[8.067, 2.741, 9.682], [5.072, 6.774, 6.472], [5.236, 6.367, 10.106], [7.852, 4.404, 11.602], [2.431, 7.94, 11.727], [7.881, 7.636, 6.135], [1.552, 8.604, 6.478], [7.644, 7.423, 10.742], [4.127, 5.205, 9.815], [4.148, 9.952, 6.31], [1.058, 9.978, 14.106], [2.904, 5.5, 10.89], [2.979, 3.093, 6.38], [2.417, 2.718, 11.675], [3.766, 5.393, 8.202], [9.77, 1.144, 8.567], [4.413, 2.364, 6.611], [8.404, 8.081, 11.998], [8.202, 1.289, 8.971], [4.535, 3.697, 10.332], [1.189, 4.68, 7.961], [5.832, 3.13, 6.303], [4.081, 9.116, 13.493], [2.469, 7.542, 7.342], [9.342, 5.638, 5.414], [1.698, 6.589, 11.21], [2.928, 8.062, 13.276], [9.357, 4.074, 5.861], [6.7, 7.83, 8.327], [0.802, 9.751, 7.341], [0.991, 6.759, 9.787], [0.252, 5.694, 8.822], [4.373, 0.968, 5.763], [9.897, 6.681, 7.822], [2.63, 5.498, 5.879], [7.368, 5.332, 9.177], [3.447, 0.871, 8.764], [7.34, 1.488, 12.636], [0.786, 9.903, 9.934], [4.908, 2.096, 12.394], [9.929, 8.566, 11.648], [7.42, 2.819, 6.583], [1.883, 1.278, 8.581], [8.101, 1.688, 15.733], [0.444, 3.66, 5.773], [4.423, 2.023, 8.199], [1.805, 4.212, 6.504], [0.62, 0.262, 8.58], [7.567, 9.5, 12.261], [3.784, 10.035, 7.903], [9.432, 7.019, 6.282], [6.34, 7.835, 6.749], [5.089, 6.274, 15.809], [9.83, 4.769, 9.776], [6.738, 6.76, 9.583], [0.881, 5.957, 12.461], [8.34, 2.939, 5.175], [7.462, 1.465, 7.516], [8.537, 7.2, 13.317], [3.851, 0.928, 10.329], [3.884, 2.35, 11.17], [8.294, 4.3, 10.066], [4.67, 5.74, 14.333], [3.541, 6.37, 6.927], [8.438, 3.956, 7.259], [7.577, 0.274, 10.05], [2.795, 9.296, 5.605], [8.029, 0.465, 11.637], [5.598, 9.187, 6.185], [9.625, 0.668, 11.57], [0.24, 7.899, 5.738], [0.212, 9.975, 11.419], [7.696, 2.933, 21.666], [0.119, 5.924, 17.196], [3.044, 6.475, 19.405], [2.919, 5.496, 17.598], [7.696, 9.934, 21.667], [3.857, 1.18, 22.163], [6.927, 9.39, 14.954], [1.192, 6.428, 23.258], [7.74, 1.182, 23.623], [10.224, 6.43, 21.864], [10.223, 2.93, 21.866], [6.599, 2.94, 19.85], [2.487, 4.679, 23.634], [1.192, 2.928, 23.259], [3.707, 8.355, 20.065], [3.788, 1.101, 20.143], [4.953, 2.966, 18.571], [7.739, 4.681, 23.621], [6.447, 2.928, 23.253], [6.439, 8.714, 19.596], [9.11, 4.68, 22.151], [2.888, 2.824, 19.411], [6.81, 6.697, 19.662], [10.086, 2.818, 19.244], [0.046, 1.179, 23.679], [6.392, 4.802, 20.111], [6.401, 0.842, 19.499], [5.3, 1.178, 23.684], [8.929, 8.014, 20.062], [1.565, 8.382, 14.224], [1.193, 9.928, 23.259], [0.045, 4.68, 23.68], [2.446, 6.432, 21.677], [1.218, 7.495, 19.329], [8.406, 3.532, 16.366], [7.956, 2.946, 18.405], [3.254, 1.009, 16.346], [10.222, 9.929, 21.868], [10.023, 9.802, 18.46], [1.251, 4.024, 19.103], [4.97, 9.929, 21.871], [6.446, 6.428, 23.252], [2.487, 1.182, 23.636], [5.299, 8.178, 23.684], [8.216, 9.94, 19.386], [9.11, 1.179, 22.151], [8.018, 6.367, 18.178], [2.445, 2.934, 21.676], [7.697, 6.433, 21.666], [9.914, 6.458, 18.968], [5.023, 6.549, 18.715], [2.487, 8.181, 23.633], [3.859, 8.179, 22.162], [4.216, -0.084, 17.683], [1.353, 4.376, 16.95], [5.299, 4.679, 23.684], [7.739, 8.18, 23.621], [10.039, 10.217, 14.464], [4.878, 9.966, 19.512], [8.608, 9.881, 15.804], [0.045, 8.178, 23.681], [4.97, 2.929, 21.871], [3.351, 6.544, 13.752], [6.447, 9.928, 23.253], [9.11, 8.179, 22.151], [9.446, 4.722, 20.0], [1.222, 1.482, 19.47], [9.11, 7.991, 15.875], [4.971, 6.428, 21.87], [3.857, 4.678, 22.163], [2.445, 9.935, 21.677], [6.417, 3.727, 16.379], [2.254, 4.279, 13.098], [6.292, 1.444, 17.097], [2.664, 2.66, 17.245], [9.05, 1.219, 20.117], [7.206, 7.013, 15.142], [1.336, 10.298, 12.539], [4.867, 1.268, 15.348], [10.33, 6.461, 14.635], [1.977, 0.351, 15.091], [10.228, 3.094, 17.251], [1.092, 9.813, 19.762], [8.589, 5.079, 15.132], [4.223, 4.201, 14.165], [1.139, 4.551, 14.997], [6.483, 3.633, 12.984], [4.997, 4.872, 17.418], [6.025, 5.907, 13.475], [3.568, 4.654, 20.134], [7.6, 10.179, 17.529], [5.622, 0.113, 13.539]]}, "run_times": ["melt and quench of 2 cells with the learned potential PET-MAD, 64 runs (164 atoms): 2,525 to 8,018 s each on 4 vCPUs (AMD EPYC, Intel Xeon).", "r²SCAN relaxation in VASP, 128 runs (164 atoms): 1,011 to 12,956 s each on 16 vCPUs (AMD EPYC, Intel Xeon).", "HSE06 single point in VASP, 4 runs (164 atoms): 1,352 to 2,880 s each on 16 vCPUs (AMD EPYC)."]}